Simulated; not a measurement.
{"formula": "Ba6Se5", "space_group": "C2/m", "property": "magnetic ground state among collinear orders", "method": {"name": "r²SCAN+rVV10", "program": "dft", "known_error": "On metals with no moment on V to Ni or in an f shell in our tests, it told rightly whether a magnet has a net moment or is an antiferromagnet in 4 of 7, gave moments to 7 of 18 that have no magnetic order, and made weak magnets' moments several times too large. Its competing phases and elements may have used one too. Put on one zero, their energies agreed within 0.13 meV per atom in nine of ten, but about one magnetic run in fifty ended in another state."}, "caution": "Some of these results are doubtful; see the notes after them.", "structure": {"cell": {"a": 8.062, "b": 13.956, "c": 8.06, "beta": 109.45}, "sites": [["Ba", "4i", 0.2443, 0, 0.7546], ["Ba", "8j", 0.245, 0.1703, 0.2463], ["Se", "2a", 0, 0, 0], ["Se", "4g", 0, 0.3341, 0], ["Se", "4h", 0, 0.1668, 0.5]], "relaxed_in": "r²SCAN+rVV10", "starting_structure": "a calculated one from the Alexandria database"}, "values": {"magnetic_order": "ferromagnetic", "kind_of_order_is_decided_in_this_method": false, "net_moment_μB_per_formula_unit": 0.84, "magnetisation_T": 0.023, "spin_polarisation_at_fermi_level_percent": -22, "list_of_orders": [{"order": "parallel spins", "energy_meV_per_magnetic_atom": 0}, {"order": "no moments", "energy_meV_per_magnetic_atom": 10.6}]}, "ground_state": {"method": "r²SCAN+rVV10", "program": "dft", "energy_above_hull_meV_per_atom": 34}, "notes_on_the_results": {"notes": ["By their coarse meshes of k-points, the list's energies can be several meV off.", "The polarisation is averaged over about 0.1 eV, and is negative since it favours the minority spin.", "The magnetic order is undecided, since no order with opposed spins was tried. The values are for parallel spins. The moment lies between the atoms. DFT often gives a metal weak moments that the real one lacks, so this one's may not be real.", "This is the lowest state found from two collinear starts. The list's distances and energies, per magnetic atom, are from rougher runs with fewer k-points, on the structure relaxed from parallel spins. With the two compared states relaxed and with the full k-points, the best other state lies 6.3 meV per magnetic atom higher. Most of the moment lies outside the spheres of the atoms that count as magnetic, so these energies aren't couplings between those atoms' spins. The atoms that count as magnetic here are all of the Ba and 2/5 of the Se."]}}